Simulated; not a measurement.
{"subject": "a clean grain boundary", "material": "Rh (fcc)", "boundary": "Σ9 (110) twist boundary", "method": "Plane-wave PAW DFT in our DFT code, at 0 K, without vibrations or spin–orbit coupling. The cell is a periodic bicrystal of 170 atoms, with two equivalent boundaries about 13 Å apart. r²SCAN relaxed its atoms (to 0.01 eV/Å, from a shaken start in place of the program's test for saddles) and its third vector, with the other two held at r²SCAN's bulk lattice. The boundary's energy is the bicrystal's excess over the perfect crystal, on the same k-points in the plane. The work of separation is the energy to part one boundary into two faces in the same repeat, so it has no plastic work and no larger reconstruction. The faces are as the cut leaves them, and may keep part of the boundary. r²SCAN relaxed the faces on a coarser mesh, and their energy is on the bicrystal's. The values in PBEsol and RPBE are single points on r²SCAN's structures, scaled evenly to each method's own bulk volume. The bicrystal's mesh has 40 k-points, a Gaussian smearing of 0.15 eV is extrapolated to none, and the smooth cutoff's middle is 450 eV in r²SCAN, 450 eV in PBEsol and 450 eV in RPBE. The search for lower electronic states was on for these energies.", "search": "Potentials only proposed the structures. 5,591 trials, many with annealing, varied the grains' slide and the boundary's number of atoms, in one coincidence cell alone. Most ran on the learned potential NEP89, and the learned potential PET-MAD ranked the best. The first two searches, which were independent, ended on the same energy. r²SCAN relaxed 3 candidates, and this is the lowest that ended soundly, or the simplest within 0.003 J/m² plus 0.7% of it. The cut is the weakest that the potential found among 129 flat and wavy ones, with the two weakest compared in r²SCAN.", "lab_check": "This sort missed its lab check, of clean boundaries in metals. The median of three of our higher-energy boundaries stood for a polycrystal. The energies were measured hot, and ours are at 0 K. Works of separation are unchecked.", "our_tests": "These are of samples from all our crystals. Of 62 boundaries searched again, about three times as long and from other seeds, 4 fell by 3 to 5% in energy and no other by over 1%. In 30, grains 1.7 times as thick changed the energy by 1.3% on average (at most 6.5%), and the excess volume by 0.03 Å (10% of its mean). Relaxing 13 again, with no symmetry and the program's own tolerances and test for saddles, left 12 within 0.5%, while one grain of the other transformed. On six, VASP's r²SCAN was within 3% of our DFT code's in the work of separation, and in the energy within 4%, or 0.003 J/m² for a twin of 0.02.", "geometry": {"disorientation_deg": 38.9, "lower_grain's_directions": {"x": "[1-14]", "y": "[2-2-1]"}, "r²SCAN_lattice_constants_A": [3.801, 3.801, 3.801], "in_series": ["twist on (110), at 38.9° (the twist angle)"]}, "boundary_energy_J_m2": {"r²SCAN": 1.676, "PBEsol": 1.861, "RPBE": 1.511}, "r²SCAN_plain_faces": {"about": "r²SCAN relaxed the perfect crystal's slab, 14 Å thick or more and in its smallest repeat, at the flat cut on this plane that the potential found weakest. Where the grains' planes differ, it's the mean of their two slabs. The work to those faces is the work of that cleaving less the boundary's energy.", "work_of_cleaving_the_perfect_crystal_J_m2": 5.21, "work_of_separation_to_those_faces_J_m2": 3.53}, "r²SCAN_form": {"about": "A bond joins atoms within 3.24 Å. An atom is disturbed if its nearest shells, of twelve or more atoms, lie, as a root mean square, over a tenth of the shortest bond from their places in either grain. A hole's radius is the distance from its middle to the nearest nucleus. Counts are for one boundary.", "excess_volume_A3_per_A2": 0.33, "repeat_in_coincidence_cells": 1, "repeat's_area_A2": 91.9, "the_boundary's_plane_is": "no mirror or glide plane", "disturbed_atoms_per_nm2": 43.5, "net_bonds_missing_per_nm2": 25.0, "bonds_cut_in_separation_per_nm2": 49.0, "shortest_distances_A": {"bicrystal": {"Rh–Rh": 2.42}, "bulk": {"Rh–Rh": 2.69}}, "roomiest_hole's_radius_A": {"bicrystal": 2.11, "bulk": 1.9}}, "r²SCAN_sites": {"about": "The 12 most disturbed of the boundary's unlike sites, and then the bulk's.", "columns": ["element", "height_over_the_boundary_A", "in_each_repeat", "bonds", "shortest_bond_A", "mean_bond_A", "voronoi_volume_A3", "bader_charge_e"], "rows": [["Rh", 0.05, 2, 7, 2.42, 2.61, 15.8, 0.03], ["Rh", 0.28, 2, 11, 2.45, 2.74, 15.0, -0.01], ["Rh", 0.28, 2, 10, 2.42, 2.67, 14.8, -0.01], ["Rh", 0.0, 2, 10, 2.46, 2.6, 13.5, -0.02], ["Rh", 1.15, 2, 11, 2.53, 2.69, 14.3, 0.0], ["Rh", 1.11, 2, 12, 2.57, 2.75, 14.5, -0.01], ["Rh", 2.56, 2, 11, 2.61, 2.64, 13.7, -0.03], ["Rh", 1.23, 2, 11, 2.5, 2.68, 14.3, -0.01], ["Rh", 1.23, 2, 11, 2.5, 2.68, 14.4, 0.0], ["Rh", 1.32, 2, 11, 2.46, 2.64, 13.4, -0.01], ["Rh", 1.08, 2, 12, 2.56, 2.78, 15.1, 0.01], ["Rh", 1.07, 2, 12, 2.57, 2.77, 15.2, 0.01], ["Rh", "bulk", null, 12, 2.69, 2.69, 13.7, 0.0]]}, "r²SCAN_other_forms": [{"repeat_in_coincidence_cells": 1, "boundary_energy_J_m2": 1.792, "excess_volume_A3_per_A2": 0.4}, {"repeat_in_coincidence_cells": 1, "boundary_energy_J_m2": 1.82, "excess_volume_A3_per_A2": 0.4}], "r²SCAN_structure": {"about": "The relaxed bicrystal, in Cartesian Å. One boundary lies at z = 13.02, and the other at about 1.", "cell": [[8.062, 0.0, 0.0], [0.0, 11.402, 0.0], [0.0, 5.042, 26.039]], "atoms": ["Rh 5.60 1.60 0.03", "Rh 7.43 7.85 0.11", "Rh 3.78 6.74 0.12", "Rh 1.22 2.82 0.20", "Rh 1.91 0.32 0.24", "Rh 4.66 4.14 0.26", "Rh 6.51 10.45 0.27", "Rh 1.84 8.59 1.06", "Rh 1.34 6.08 1.07", "Rh 3.67 10.19 1.30", "Rh 3.58 2.08 1.35", "Rh 7.61 1.10 1.35", "Rh 7.69 4.39 1.38", "Rh 5.86 5.99 1.63", "Rh 5.38 8.50 1.63", "Rh 2.48 4.13 2.42", "Rh 0.63 10.45 2.42", "Rh 5.94 2.87 2.46", "Rh 5.25 11.76 2.50", "Rh 7.82 7.84 2.58", "Rh 3.40 6.73 2.58", "Rh 1.57 1.58 2.67", "Rh 2.97 11.02 3.72", "Rh 0.17 3.53 3.76", "Rh 6.47 9.80 3.76", "Rh 4.72 4.77 3.79", "Rh 2.02 8.56 3.80", "Rh 1.12 6.01 3.82", "Rh 5.60 7.27 3.91", "Rh 7.39 0.95 3.92", "Rh 3.80 2.22 3.93", "Rh 0.68 10.44 5.12", "Rh 4.25 9.19 5.12", "Rh 2.46 4.12 5.13", "Rh 6.95 5.38 5.15", "Rh 6.05 2.87 5.17", "Rh 5.14 11.70 5.18", "Rh 7.85 7.91 5.21", "Rh 3.35 6.67 5.22", "Rh 1.57 1.58 5.24", "Rh 6.49 9.81 6.47", "Rh 0.23 3.49 6.47", "Rh 4.70 4.75 6.48", "Rh 2.91 11.08 6.49", "Rh 2.01 8.56 6.51", "Rh 1.12 6.02 6.53", "Rh 5.60 7.28 6.54", "Rh 7.38 12.36 6.56", "Rh 3.81 2.21 6.56", "Rh 0.68 10.45 7.80", "Rh 4.25 9.19 7.80", "Rh 2.46 4.12 7.83", "Rh 6.94 5.38 7.84", "Rh 6.05 2.84 7.86", "Rh 5.16 11.72 7.88", "Rh 3.36 6.65 7.89", "Rh 1.57 1.59 7.89", "Rh 7.83 7.91 7.89", "Rh 6.49 9.83 9.13", "Rh 4.71 4.73 9.15", "Rh 0.21 3.50 9.16", "Rh 2.92 11.11 9.19", "Rh 2.01 8.53 9.20", "Rh 1.11 6.02 9.22", "Rh 5.61 7.28 9.24", "Rh 3.81 2.22 9.25", "Rh 7.38 12.36 9.25", "Rh 4.26 9.18 10.44", "Rh 0.67 10.46 10.45", "Rh 2.46 4.13 10.46", "Rh 6.94 5.39 10.55", "Rh 6.04 2.84 10.57", "Rh 3.35 6.63 10.58", "Rh 7.90 7.87 10.61", "Rh 1.60 13.00 10.61", "Rh 5.09 11.79 10.65", "Rh 6.49 9.83 11.70", "Rh 4.67 4.67 11.78", "Rh 0.25 3.57 11.79", "Rh 2.82 11.04 11.87", "Rh 2.13 8.53 11.91", "Rh 7.43 12.36 11.95", "Rh 5.58 7.27 11.95", "Rh 2.68 2.90 12.74", "Rh 2.20 5.41 12.74", "Rh 0.37 7.01 12.99", "Rh 0.45 10.30 13.02", "Rh 4.48 9.32 13.02", "Rh 4.39 12.62 13.07", "Rh 6.72 5.32 13.30", "Rh 6.23 2.81 13.31", "Rh 1.55 12.36 14.10", "Rh 3.40 7.26 14.10", "Rh 6.15 11.09 14.13", "Rh 6.84 8.58 14.17", "Rh 4.28 4.66 14.25", "Rh 0.63 3.55 14.26", "Rh 2.46 9.80 14.34", "Rh 1.06 7.84 15.40", "Rh 3.86 11.74 15.45", "Rh 5.63 6.62 15.45", "Rh 7.37 12.99 15.47", "Rh 2.01 5.38 15.48", "Rh 2.92 14.22 15.48", "Rh 6.49 4.10 15.59", "Rh 0.22 10.45 15.59", "Rh 4.71 9.17 15.59", "Rh 3.35 7.26 16.81", "Rh 1.57 12.35 16.81", "Rh 7.85 6.00 16.81", "Rh 5.14 13.60 16.83", "Rh 6.04 11.09 16.85", "Rh 6.96 8.52 16.85", "Rh 4.24 4.73 16.88", "Rh 0.69 3.49 16.89", "Rh 2.46 9.80 16.90", "Rh 5.60 6.63 18.16", "Rh 1.13 7.90 18.16", "Rh 3.80 11.71 18.17", "Rh 7.39 12.98 18.17", "Rh 2.02 5.38 18.19", "Rh 6.49 4.10 18.20", "Rh 2.91 14.24 18.21", "Rh 4.71 9.18 18.23", "Rh 0.22 10.43 18.24", "Rh 3.36 7.27 19.50", "Rh 7.84 6.01 19.51", "Rh 1.57 12.34 19.51", "Rh 5.15 13.60 19.52", "Rh 6.05 11.07 19.53", "Rh 6.94 8.54 19.54", "Rh 4.26 4.74 19.56", "Rh 0.67 14.88 19.56", "Rh 2.46 9.80 19.57", "Rh 5.60 6.64 20.84", "Rh 7.40 12.97 20.84", "Rh 3.80 11.71 20.85", "Rh 1.12 7.91 20.87", "Rh 2.02 5.37 20.87", "Rh 2.91 14.25 20.88", "Rh 6.49 4.10 20.90", "Rh 0.22 10.43 20.90", "Rh 4.70 9.18 20.90", "Rh 7.84 6.01 22.17", "Rh 3.36 7.27 22.18", "Rh 5.15 13.61 22.20", "Rh 1.57 12.34 22.21", "Rh 6.04 11.07 22.22", "Rh 0.67 14.87 22.24", "Rh 4.26 4.73 22.24", "Rh 6.94 8.54 22.24", "Rh 2.46 9.81 22.25", "Rh 5.60 6.64 23.50", "Rh 7.37 12.96 23.52", "Rh 3.83 11.72 23.52", "Rh 1.11 7.92 23.56", "Rh 2.02 5.35 23.56", "Rh 2.92 14.24 23.58", "Rh 0.21 10.44 23.60", "Rh 6.49 15.50 23.60", "Rh 4.71 9.18 23.60", "Rh 3.36 7.28 24.81", "Rh 7.84 6.00 24.82", "Rh 1.57 12.35 24.82", "Rh 5.15 13.62 24.93", "Rh 6.05 11.06 24.93", "Rh 0.69 14.85 24.94", "Rh 2.43 9.82 24.95", "Rh 4.20 16.10 24.96", "Rh 7.00 8.60 25.00"]}, "notes_on_the_results": {"doubts": ["In r²SCAN the cleaved cell is spin-polarised."]}, "run_times": ["search for the boundary's low forms, on the learned potential NEP89 (in LAMMPS) and the learned potential PET-MAD, 2 runs: 1,725 to 1,738 s each on 16 vCPUs (AMD EPYC).", "r²SCAN relaxation of the bulk, in our DFT code (1 atoms): 15 s on 16 vCPUs (AMD EPYC).", "r²SCAN relaxation of one form of the boundary, with single points of it and of the perfect crystal, in our DFT code, 3 runs (168 to 170 atoms): 460 to 1,371 s each on 32 vCPUs (AMD EPYC, Intel Xeon).", "r²SCAN single points of the bicrystal and the perfect crystal, in our DFT code (170 atoms): 3,572 s on 32 vCPUs (Intel Xeon).", "search for the weakest cut, on the learned potential PET-MAD (170 atoms): 152 s on 16 vCPUs (Intel Xeon).", "r²SCAN relaxation and single point of the cleaved cell, in our DFT code, in which at least one calculation stopped for want of memory, 2 runs (170 atoms): 5,245 to 10,816 s each on 32 vCPUs (AMD EPYC).", "r²SCAN relaxation and single point of the cleaved cell, in our DFT code, 2 runs (170 atoms): 442 to 475 s each on one H100.", "PBEsol relaxation of the bulk, in our DFT code (1 atoms): 12 s on 16 vCPUs (AMD EPYC).", "PBEsol single points of the bicrystal and the perfect crystal, in our DFT code (170 atoms): 91 s on one H100.", "PBEsol single point of the cleaved cell, in our DFT code (170 atoms): 56 s on one H100.", "RPBE relaxation of the bulk, in our DFT code (1 atoms): 13 s on 16 vCPUs (AMD EPYC).", "RPBE single points of the bicrystal and the perfect crystal, in our DFT code (170 atoms): 89 s on one H100.", "RPBE single point of the cleaved cell, in our DFT code (170 atoms): 72 s on one H100.", "r²SCAN single points of the bicrystal and the perfect crystal, in our DFT code, 2 runs (168 atoms): 162 to 283 s each on one H100.", "search for the perfect crystal's weakest flat cut, on the learned potential PET-MAD (11 atoms): 17 s on 8 vCPUs (AMD EPYC).", "r²SCAN relaxation and single point of the cleaved cell, in our DFT code (11 atoms): 762 s on 8 vCPUs (AMD EPYC 9755)."]}